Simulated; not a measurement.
{"formula": "Y5ZnSe4", "space_group": "I4/m", "property": "Bader charges", "method": {"name": "r²SCAN, with Bader's analysis of the density", "program": "our DFT code", "known_error": "In our tests on over 100 crystals, our DFT code's and VASP's mean charges of an element differed by 0.01 e in the median, and by about 0.3 e at most, in perchlorates, where our DFT code's match a calculation with all the electrons."}, "notes": ["Sites are numbered by element in the order of the structure's list, and are given only where an element's atoms differ by 0.05 e or more.", "A Bader charge is not an oxidation state: in a salt it's usually smaller, and in an alloy it also counts how the atoms share the space.", "Our own script averages the atoms' charges, and gives any maximum of the density on a bond between two like atoms of a non-metal or metalloid to those atoms.", "Electrons between the atoms, as in an electride, count as an atom's unless the density has a maximum there."], "values": {"mean_charges_e": {"Y": 1.69, "Zn": -2.12, "Se": -1.58}, "charges_of_unlike_sites_e": {"Y1": 1.64, "Y2": 1.7}, "mean_basin_volumes_Å3": {"Y": 16.5, "Zn": 33.1, "Se": 31.9}}, "structure": {"cell": {"a": 9.167, "c": 5.784}, "sites": [["Y", "2a", 0, 0, 0], ["Y", "8h", 0.2087, 0.4025, 0], ["Zn", "2b", 0, 0, 0.5], ["Se", "8h", 0.0963, 0.6964, 0]], "relaxed_in": "r²SCAN", "starting_structure": "a calculated one from the Alexandria database"}, "ground_state": {"method": "r²SCAN", "program": "our DFT code", "energy_above_hull_meV_per_atom": 0, "magnetic_order": "none"}, "run_times": {"this_property": ["Our DFT code, r²SCAN single point with Bader charges (10 atoms, 360 k-points): 28 s on 4 vCPUs (AMD EPYC)."]}}